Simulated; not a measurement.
{"formula": "CaMnSiO4", "space_group": "Pnma", "property": "infrared spectrum", "method": {"name": "r²SCAN+U (U = 1.7 eV on Mn), from the harmonic vibrations at Γ and the Born charges, with those charges from Berry phases, and with the electronic permittivity in HSE06", "program": "dft", "known_error": "In our tests of r²SCAN on 200 measured infrared and Raman lines of 41 crystals, half of the frequencies were within 1.6% and nine in ten within 7%, soft ones worst, but no intensity was compared with a measurement; none of those tests was on a magnet."}, "notes": ["In our tests HSE06's electronic permittivity was 5% below the measured one in MnO, and 7 to 25% below PBEsol+U's in four oxides.", "By symmetry, the optical modes are 11Ag + 7B1g + 11B2g + 7B3g, seen in Raman spectra alone; 13B1u + 9B2u + 13B3u, seen in infrared spectra alone; and 10Au, seen in neither.", "Only a few kinds of bond are examined in naming a mode's motion, so it may also stretch others.", "The lines are at their harmonic, transverse frequencies. Stability away from Γ wasn't calculated. Intensities are areas, averaged over directions and for a mole of the formula as it's written. A relative one has the largest as 100, and is null where symmetry forbids the line. Brackets give the direction of the field that is absorbed. Only the main shares of the kinetic energy are given.", "The remaining notes are on the crystal's structure and ground state.", "In our tests on oxides of divalent Mn or Ni, the gap in r²SCAN with a U was mostly too narrow, by up to 1.8 eV.", "r²SCAN+U can choose the wrong magnetic order, or give one to a crystal that really has none."], "caution": "Some of these results are doubtful; see the notes after them.", "structure": {"cell": {"a": 11.163, "b": 6.514, "c": 4.927}, "sites": [["Ca", "4c", 0.2222, 0.25, 0.4815], ["Mn", "4a", 0, 0, 0], ["Si", "4c", 0.4125, 0.25, 0.9173], ["O", "4c", 0.0466, 0.25, 0.7274], ["O", "4c", 0.4159, 0.25, 0.2467], ["O", "8d", 0.1538, 0.5492, 0.2836]], "relaxed_in": "r²SCAN+U (U = 1.7 eV on Mn)", "starting_structure": "a calculated one from the Materials Project"}, "values": {"infrared_active_lines": 35, "strongest_line_cm-1": 867, "its_intensity_km_per_mol": 716, "total_intensity_km_per_mol": 4286, "highest_polar_longitudinal_frequency_cm-1": 1027, "lines": [{"frequency_cm-1": 73, "symmetry": "Au", "relative_intensity": null, "raman_active": false, "kinetic_energy": "Mn 62%, O 23%"}, {"frequency_cm-1": 102, "symmetry": "B3u (∥ a)", "relative_intensity": 0, "raman_active": false, "kinetic_energy": "Mn 55%, O 29%, Si 15%"}, {"frequency_cm-1": 119, "symmetry": "Au", "relative_intensity": null, "raman_active": false, "kinetic_energy": "Mn 87%"}, {"frequency_cm-1": 120, "symmetry": "B2u (∥ b)", "relative_intensity": 0, "raman_active": false, "kinetic_energy": "Mn 85%"}, {"frequency_cm-1": 130, "symmetry": "B3g", "relative_intensity": null, "raman_active": true, "kinetic_energy": "Ca 61%, O 31%"}, {"frequency_cm-1": 131, "symmetry": "B2u (∥ b)", "relative_intensity": 3, "raman_active": false, "kinetic_energy": "Mn 96%"}, {"frequency_cm-1": 133, "symmetry": "B1u (∥ c)", "relative_intensity": 0, "raman_active": false, "kinetic_energy": "Mn 75%, O 19%"}, {"frequency_cm-1": 134, "symmetry": "Au", "relative_intensity": null, "raman_active": false, "kinetic_energy": "Mn 64%, O 22%"}, {"frequency_cm-1": 136, "symmetry": "Ag", "relative_intensity": null, "raman_active": true, "kinetic_energy": "Ca 59%, O 31%"}, {"frequency_cm-1": 163, "symmetry": "B2g", "relative_intensity": null, "raman_active": true, "kinetic_energy": "Ca 52%, O 28%, Si 21%"}, {"frequency_cm-1": 168, "symmetry": "B1u (∥ c)", "relative_intensity": 0, "raman_active": false, "kinetic_energy": "Mn 53%, Ca 40%"}, {"frequency_cm-1": 169, "symmetry": "Ag", "relative_intensity": null, "raman_active": true, "kinetic_energy": "Ca 43%, O 34%, Si 24%", "motion": "shifts SiO₄ groups"}, {"frequency_cm-1": 169, "symmetry": "B3u (∥ a)", "relative_intensity": 10, "raman_active": false, "kinetic_energy": "Mn 73%"}, {"frequency_cm-1": 189, "symmetry": "B1u (∥ c)", "relative_intensity": 0, "raman_active": false, "kinetic_energy": "Mn 36%, Ca 31%, O 19%"}, {"frequency_cm-1": 192, "symmetry": "B2u (∥ b)", "relative_intensity": 5, "raman_active": false, "kinetic_energy": "Ca 45%, Mn 30%, O 23%"}, {"frequency_cm-1": 194, "symmetry": "B1g", "relative_intensity": null, "raman_active": true, "kinetic_energy": "O 53%, Ca 35%"}, {"frequency_cm-1": 195, "symmetry": "B3u (∥ a)", "relative_intensity": 0, "raman_active": false, "kinetic_energy": "Ca 73%"}, {"frequency_cm-1": 201, "symmetry": "B3g", "relative_intensity": null, "raman_active": true, "kinetic_energy": "O 91%", "motion": "turns SiO₄ groups"}, {"frequency_cm-1": 207, "symmetry": "B2g", "relative_intensity": null, "raman_active": true, "kinetic_energy": "Ca 43%, O 42%, Si 15%"}, {"frequency_cm-1": 222, "symmetry": "B1g", "relative_intensity": null, "raman_active": true, "kinetic_energy": "O 70%, Ca 23%", "motion": "turns SiO₄ groups"}, {"frequency_cm-1": 223, "symmetry": "Au", "relative_intensity": null, "raman_active": false, "kinetic_energy": "Ca 51%, Mn 27%, O 19%"}, {"frequency_cm-1": 230, "symmetry": "B3u (∥ a)", "relative_intensity": 0, "raman_active": false, "kinetic_energy": "Mn 60%, Ca 23%"}, {"frequency_cm-1": 230, "symmetry": "B1u (∥ c)", "relative_intensity": 9, "raman_active": false, "kinetic_energy": "Ca 44%, Mn 25%, O 22%"}, {"frequency_cm-1": 247, "symmetry": "Au", "relative_intensity": null, "raman_active": false, "kinetic_energy": "O 78%", "motion": "turns SiO₄ groups"}, {"frequency_cm-1": 247, "symmetry": "B2u (∥ b)", "relative_intensity": 6, "raman_active": false, "kinetic_energy": "O 88%", "motion": "turns SiO₄ groups"}, {"frequency_cm-1": 249, "symmetry": "Ag", "relative_intensity": null, "raman_active": true, "kinetic_energy": "O 52%, Ca 29%, Si 19%", "motion": "shifts SiO₄ groups"}, {"frequency_cm-1": 255, "symmetry": "B2g", "relative_intensity": null, "raman_active": true, "kinetic_energy": "O 75%, Si 16%"}, {"frequency_cm-1": 264, "symmetry": "B1u (∥ c)", "relative_intensity": 37, "raman_active": false, "kinetic_energy": "O 42%, Ca 32%, Si 17%"}, {"frequency_cm-1": 264, "symmetry": "Ag", "relative_intensity": null, "raman_active": true, "kinetic_energy": "O 56%, Ca 39%"}, {"frequency_cm-1": 264, "symmetry": "B1g", "relative_intensity": null, "raman_active": true, "kinetic_energy": "O 70%, Si 22%"}, {"frequency_cm-1": 266, "symmetry": "B3g", "relative_intensity": null, "raman_active": true, "kinetic_energy": "O 75%, Si 18%"}, {"frequency_cm-1": 275, "symmetry": "B3u (∥ a)", "relative_intensity": 37, "raman_active": false, "kinetic_energy": "Ca 50%, O 43%"}, {"frequency_cm-1": 276, "symmetry": "B2u (∥ b)", "relative_intensity": 29, "raman_active": false, "kinetic_energy": "Mn 49%, O 46%", "motion": "stretches Mn–O"}, {"frequency_cm-1": 281, "symmetry": "Au", "relative_intensity": null, "raman_active": false, "kinetic_energy": "O 57%, Mn 38%", "motion": "stretches Mn–O"}, {"frequency_cm-1": 288, "symmetry": "B2g", "relative_intensity": null, "raman_active": true, "kinetic_energy": "O 75%, Ca 17%"}, {"frequency_cm-1": 290, "symmetry": "Ag", "relative_intensity": null, "raman_active": true, "kinetic_energy": "O 64%, Ca 24%"}, {"frequency_cm-1": 307, "symmetry": "B3g", "relative_intensity": null, "raman_active": true, "kinetic_energy": "O 65%, Ca 23%"}, {"frequency_cm-1": 309, "symmetry": "B3u (∥ a)", "relative_intensity": 20, "raman_active": false, "kinetic_energy": "O 49%, Mn 39%", "motion": "stretches Mn–O"}, {"frequency_cm-1": 317, "symmetry": "B1g", "relative_intensity": null, "raman_active": true, "kinetic_energy": "O 67%, Ca 29%"}, {"frequency_cm-1": 319, "symmetry": "B1u (∥ c)", "relative_intensity": 13, "raman_active": false, "kinetic_energy": "O 76%"}, {"frequency_cm-1": 320, "symmetry": "B2g", "relative_intensity": null, "raman_active": true, "kinetic_energy": "Ca 69%, O 16%, Si 15%"}, {"frequency_cm-1": 331, "symmetry": "B2u (∥ b)", "relative_intensity": 28, "raman_active": false, "kinetic_energy": "O 74%, Ca 18%", "motion": "turns SiO₄ groups"}, {"frequency_cm-1": 335, "symmetry": "Au", "relative_intensity": null, "raman_active": false, "kinetic_energy": "O 71%, Ca 23%"}, {"frequency_cm-1": 338, "symmetry": "B1u (∥ c)", "relative_intensity": 17, "raman_active": false, "kinetic_energy": "Mn 56%, O 18%, Ca 16%", "motion": "stretches Mn–O"}, {"frequency_cm-1": 339, "symmetry": "B3u (∥ a)", "relative_intensity": 6, "raman_active": false, "kinetic_energy": "O 59%, Mn 22%, Ca 17%"}, {"frequency_cm-1": 382, "symmetry": "B1g", "relative_intensity": null, "raman_active": true, "kinetic_energy": "O 99%", "motion": "bends SiO₄ groups"}, {"frequency_cm-1": 387, "symmetry": "Ag", "relative_intensity": null, "raman_active": true, "kinetic_energy": "O 95%", "motion": "bends SiO₄ groups"}, {"frequency_cm-1": 393, "symmetry": "B3g", "relative_intensity": null, "raman_active": true, "kinetic_energy": "O 96%", "motion": "bends SiO₄ groups"}, {"frequency_cm-1": 394, "symmetry": "B2g", "relative_intensity": null, "raman_active": true, "kinetic_energy": "O 96%", "motion": "bends SiO₄ groups"}, {"frequency_cm-1": 411, "symmetry": "Au", "relative_intensity": null, "raman_active": false, "kinetic_energy": "O 95%", "motion": "bends SiO₄ groups"}, {"frequency_cm-1": 413, "symmetry": "B2u (∥ b)", "relative_intensity": 2, "raman_active": false, "kinetic_energy": "O 95%", "motion": "bends SiO₄ groups"}, {"frequency_cm-1": 427, "symmetry": "B1u (∥ c)", "relative_intensity": 0, "raman_active": false, "kinetic_energy": "O 95%", "motion": "bends SiO₄ groups"}, {"frequency_cm-1": 440, "symmetry": "B3u (∥ a)", "relative_intensity": 3, "raman_active": false, "kinetic_energy": "O 94%", "motion": "bends SiO₄ groups"}, {"frequency_cm-1": 473, "symmetry": "B2u (∥ b)", "relative_intensity": 28, "raman_active": false, "kinetic_energy": "O 73%, Si 25%", "motion": "bends SiO₄ groups"}, {"frequency_cm-1": 477, "symmetry": "Au", "relative_intensity": null, "raman_active": false, "kinetic_energy": "O 72%, Si 23%", "motion": "bends SiO₄ groups"}, {"frequency_cm-1": 501, "symmetry": "B3u (∥ a)", "relative_intensity": 16, "raman_active": false, "kinetic_energy": "O 72%, Si 26%", "motion": "bends SiO₄ groups"}, {"frequency_cm-1": 502, "symmetry": "B1u (∥ c)", "relative_intensity": 0, "raman_active": false, "kinetic_energy": "O 87%", "motion": "bends SiO₄ groups"}, {"frequency_cm-1": 515, "symmetry": "Ag", "relative_intensity": null, "raman_active": true, "kinetic_energy": "O 82%, Si 17%", "motion": "bends SiO₄ groups"}, {"frequency_cm-1": 540, "symmetry": "B1u (∥ c)", "relative_intensity": 32, "raman_active": false, "kinetic_energy": "O 72%, Si 27%", "motion": "bends SiO₄ groups"}, {"frequency_cm-1": 544, "symmetry": "B2g", "relative_intensity": null, "raman_active": true, "kinetic_energy": "O 84%", "motion": "bends SiO₄ groups"}, {"frequency_cm-1": 547, "symmetry": "B3g", "relative_intensity": null, "raman_active": true, "kinetic_energy": "O 87%", "motion": "bends SiO₄ groups"}, {"frequency_cm-1": 549, "symmetry": "B3u (∥ a)", "relative_intensity": 0, "raman_active": false, "kinetic_energy": "O 72%, Si 25%", "motion": "bends SiO₄ groups"}, {"frequency_cm-1": 551, "symmetry": "B1g", "relative_intensity": null, "raman_active": true, "kinetic_energy": "O 86%", "motion": "bends SiO₄ groups"}, {"frequency_cm-1": 559, "symmetry": "Ag", "relative_intensity": null, "raman_active": true, "kinetic_energy": "O 75%, Si 24%", "motion": "bends SiO₄ groups"}, {"frequency_cm-1": 572, "symmetry": "B2g", "relative_intensity": null, "raman_active": true, "kinetic_energy": "O 74%, Si 23%", "motion": "bends SiO₄ groups"}, {"frequency_cm-1": 810, "symmetry": "Ag", "relative_intensity": null, "raman_active": true, "kinetic_energy": "O 87%", "motion": "stretches Si–O"}, {"frequency_cm-1": 814, "symmetry": "B3u (∥ a)", "relative_intensity": 10, "raman_active": false, "kinetic_energy": "O 93%", "motion": "stretches Si–O"}, {"frequency_cm-1": 815, "symmetry": "B1u (∥ c)", "relative_intensity": 1, "raman_active": false, "kinetic_energy": "O 99%", "motion": "stretches Si–O symmetrically"}, {"frequency_cm-1": 819, "symmetry": "B2g", "relative_intensity": null, "raman_active": true, "kinetic_energy": "O 86%", "motion": "stretches Si–O"}, {"frequency_cm-1": 843, "symmetry": "Ag", "relative_intensity": null, "raman_active": true, "kinetic_energy": "O 69%, Si 31%", "motion": "stretches Si–O antisymmetrically"}, {"frequency_cm-1": 848, "symmetry": "B2g", "relative_intensity": null, "raman_active": true, "kinetic_energy": "O 68%, Si 31%", "motion": "stretches Si–O antisymmetrically"}, {"frequency_cm-1": 854, "symmetry": "B3u (∥ a)", "relative_intensity": 65, "raman_active": false, "kinetic_energy": "O 63%, Si 36%", "motion": "stretches Si–O antisymmetrically"}, {"frequency_cm-1": 867, "symmetry": "B2u (∥ b)", "relative_intensity": 100, "raman_active": false, "kinetic_energy": "O 58%, Si 42%", "motion": "stretches Si–O antisymmetrically"}, {"frequency_cm-1": 875, "symmetry": "B3g", "relative_intensity": null, "raman_active": true, "kinetic_energy": "O 55%, Si 44%", "motion": "stretches Si–O antisymmetrically"}, {"frequency_cm-1": 882, "symmetry": "Au", "relative_intensity": null, "raman_active": false, "kinetic_energy": "O 56%, Si 43%", "motion": "stretches Si–O antisymmetrically"}, {"frequency_cm-1": 892, "symmetry": "B1g", "relative_intensity": null, "raman_active": true, "kinetic_energy": "O 54%, Si 46%", "motion": "stretches Si–O antisymmetrically"}, {"frequency_cm-1": 913, "symmetry": "B1u (∥ c)", "relative_intensity": 31, "raman_active": false, "kinetic_energy": "O 56%, Si 43%", "motion": "stretches Si–O antisymmetrically"}, {"frequency_cm-1": 930, "symmetry": "Ag", "relative_intensity": null, "raman_active": true, "kinetic_energy": "O 55%, Si 45%", "motion": "stretches Si–O antisymmetrically"}, {"frequency_cm-1": 936, "symmetry": "B2g", "relative_intensity": null, "raman_active": true, "kinetic_energy": "O 55%, Si 44%", "motion": "stretches Si–O antisymmetrically"}, {"frequency_cm-1": 937, "symmetry": "B3u (∥ a)", "relative_intensity": 3, "raman_active": false, "kinetic_energy": "O 53%, Si 47%", "motion": "stretches Si–O antisymmetrically"}, {"frequency_cm-1": 938, "symmetry": "B1u (∥ c)", "relative_intensity": 82, "raman_active": false, "kinetic_energy": "O 54%, Si 46%", "motion": "stretches Si–O antisymmetrically"}]}, "ground_state": {"method": "r²SCAN+U", "program": "dft", "energy_above_hull_meV_per_atom": 0, "magnetic_order": "antiferromagnetic"}, "notes_on_the_results": {"notes": ["The second strongest line, at 938 cm⁻¹, is 82% as strong as the strongest, so a small error could make them change places.", "The Born charges, as means over directions and each element's atoms, are 2.42 for Ca, 2.26 for Mn, 2.88 for Si and −1.89 for O. A line's dipole needn't follow from the mean Born charges, since their principal values run from 1.64 to 2.81 for Mn and from −2.66 to −1.41 for O.", "The remaining notes are on the crystal's structure and ground state.", "In rougher runs, whose k-points may differ, another magnetic order lies only 1.9 meV per Mn above the one that is given, and has a gap in r²SCAN+U that is about 0.3 eV narrower."]}, "run_times": {"this_property": ["r²SCAN+U finite-difference Γ-point phonons with their ground state (28 atoms, 24 k-points, spin-polarised): 5.5 min on 16 vCPUs (AMD EPYC).", "r²SCAN+U single point with Berry-phase polarisation, 26 runs (28 atoms, 40 k-points, spin-polarised): 13 to 26 s each on 16 vCPUs (AMD EPYC), summing to 9.0 min.", "HSE06 single point (28 atoms, 8 k-points, spin-polarised): 25 s on 16 vCPUs (AMD EPYC).", "HSE06 DFPT permittivity and Born charges with their ground state (28 atoms, 8 k-points, further k-points of its own for the field's response, spin-polarised): 4.8 min on 32 vCPUs (AMD EPYC).", "Together these used 6.5 vCPU-hours."]}}